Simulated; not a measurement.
{"series": "interstitial O in a stack of amorphous HfO₂ on monolayer WSe₂, by its depth at interface 1, monolayer WSe₂ under amorphous HfO₂", "what_changes": "its depth, and with it the local bonds and strain, and the potential of any built-in field, which in a glass is an accident of this small cell", "about": "These values are gathered from the members' own records, and the series may have further members that aren't given here. A pair of members is compared in the methods that have both. The methods disagree on it if two put it in opposite orders, each by more than any stated margin, and it's otherwise too close to tell if one is within that margin. Signs are counted likewise. A percentage is null where the mean size is within the margin. Agreement between methods doesn't show that they're right.", "quantities": [{"quantity": "the formation energy of charge 0, in eV, with atoms exchanged with their elements", "methods_and_checks": ["Plane-wave PAW DFT, with waves that fade out about a cutoff of 510 eV and end at 561, the one k-point (¼, ¼, ¼) and 0.01 eV of Gaussian smearing. The meta-GGA r²SCAN and the screened hybrid HSE06 each relaxed all the atoms, at a fixed lattice. In this stack r²SCAN has rVV10 and HSE06 has D3(BJ), and the others have no dispersion. In the model that corrects for periodic images, the sheet has its bulk crystal's permittivities over one layer's spacing, and a further 0.6 Å of vacuum, with smoothed edges, parts it from the insulator on each side. That width was fitted to the far atoms' potentials in 58 charged states of such stacks with glasses, and in five with h-BN. Each cell is a periodic stack of 200 to 350 atoms or so, and a charge's images are corrected for in a model of layered dielectrics. Each charge has the lowest form that a search found near that site with the charge kept at the defect. Where a level lies outside the stack's gap, one of its charges is only metastable, and may lie several eV over a form that gives its carrier to the bands. A layer's band edges are calculated apart, in the same functional on a k-mesh, and lined up by the potential at its inner atoms. They are the bulk material's, and lack a thin layer's confinement, though a monolayer's are those of the lone sheet. A crystal's have r²SCAN's shift from spin–orbit coupling, which nothing else has, and a glass's lie in the tails of its bands. Against 10 measured levels of dangling bonds at Si and SiC under SiO₂, HSE06 was 0.58 eV off on average (28% of the gap). That failed our check, as it did no better between like cases than predicting no change. On Si its +1/0 levels were on average 0.31 eV too low (28%), and its 0/−1 levels 0.13 eV too high (12%). On SiC those of a C adatom over a second-layer C, which may not be the measured centre, were 2.01 eV too high (62%). Against 46 measured levels of main-group defects in bulk crystals, placed in the middle of such stacks' channels, HSE06 gave a value for 43, and was 0.13 eV off on average (7% of the gap). That missed our marks, but beat predicting no change between like cases. Against 24 measured levels of transition metals placed likewise, HSE06 was 0.18 eV off on average (13% of the gap). That passed our check. Against 9 measured levels in insulators, which are less surely assigned, HSE06 gave a value for 7, and was 0.54 eV off on average (8% of the insulator's calculated gap), mostly too low. That missed our marks, but beat predicting no change between like cases. Against 36 measured valence offsets at insulators, HSE06 was 0.73 eV off on average (36% of their size), mostly too low. That missed our marks, but beat predicting no change between like cases. HSE06's isotropic hyperfine couplings were a median of 22% from 9 measured ones. That missed our marks, but beat predicting no change between like cases."], "members": [{"member": "0.2 Å into the monolayer WSe₂ from interface 1, monolayer WSe₂ under amorphous HfO₂ (started beside Se7)", "note": "In HSE06's charge −2 the added atom has displaced one of the stack's own, which leaves O185 as the interstitial. ", "HSE06": -0.86, "HISS": -0.74, "r²SCAN": -0.94}, {"member": "0.2 Å into the monolayer WSe₂ from interface 1, monolayer WSe₂ under amorphous HfO₂ (started beside O132)", "note": "In HSE06's charge −2 the added atom has displaced one of the stack's own, which leaves O185 as the interstitial. In HSE06's charge −2 the atoms that have moved or rebonded reach nearly or right across the cell, so that form may need its own periodic images. ", "HSE06": -0.86, "HISS": -0.74, "r²SCAN": -0.94}, {"member": "0.1 Å into the monolayer WSe₂ from interface 1, monolayer WSe₂ under amorphous HfO₂ (started beside O185)", "note": "In HSE06 these atoms have left their sites in the clean stack, by up to 1.7 Å: in charge 0 and −1, Hf64. The energies and levels of such a charge include that rearrangement. In HSE06's charge 0 the stack has rebonded well beyond the defect, and an atom over 5 Å away has moved by over 1 Å. Its energy and levels include that rearrangement. In HSE06's charge −2 the added atom has displaced one of the stack's own, which leaves O185 as the interstitial. In HSE06's charge 0, −1 and −2 the atoms that have moved or rebonded reach nearly or right across the cell, so that form may need its own periodic images. A cell of twice the area gave no check of it."}, {"member": "6.8 Å into the amorphous HfO₂ from interface 2, monolayer WSe₂ over amorphous HfO₂ (started beside O136)", "note": "In HSE06's charge 0 the added atom has displaced one of the stack's own, which leaves O120 as the interstitial. ", "HSE06": 0.71, "HISS": 0.93, "r²SCAN": 0.6}, {"member": "6.8 Å into the amorphous HfO₂ from interface 2, monolayer WSe₂ over amorphous HfO₂ (started beside O142)", "note": "Its own record counts from the other face of monolayer WSe₂, whose edge differs by -0.02 eV in HSE06.", "HSE06": 0.71, "HISS": 0.93, "r²SCAN": 0.6}]}, {"quantity": "the level 0/−1, in eV over the valence edge of monolayer WSe₂", "methods_and_checks": ["Plane-wave PAW DFT, with waves that fade out about a cutoff of 510 eV and end at 561, the one k-point (¼, ¼, ¼) and 0.01 eV of Gaussian smearing. The meta-GGA r²SCAN and the screened hybrid HSE06 each relaxed all the atoms, at a fixed lattice. In this stack r²SCAN has rVV10 and HSE06 has D3(BJ), and the others have no dispersion. In the model that corrects for periodic images, the sheet has its bulk crystal's permittivities over one layer's spacing, and a further 0.6 Å of vacuum, with smoothed edges, parts it from the insulator on each side. That width was fitted to the far atoms' potentials in 58 charged states of such stacks with glasses, and in five with h-BN. Each cell is a periodic stack of 200 to 350 atoms or so, and a charge's images are corrected for in a model of layered dielectrics. Each charge has the lowest form that a search found near that site with the charge kept at the defect. Where a level lies outside the stack's gap, one of its charges is only metastable, and may lie several eV over a form that gives its carrier to the bands. A layer's band edges are calculated apart, in the same functional on a k-mesh, and lined up by the potential at its inner atoms. They are the bulk material's, and lack a thin layer's confinement, though a monolayer's are those of the lone sheet. A crystal's have r²SCAN's shift from spin–orbit coupling, which nothing else has, and a glass's lie in the tails of its bands. Against 10 measured levels of dangling bonds at Si and SiC under SiO₂, HSE06 was 0.58 eV off on average (28% of the gap). That failed our check, as it did no better between like cases than predicting no change. On Si its +1/0 levels were on average 0.31 eV too low (28%), and its 0/−1 levels 0.13 eV too high (12%). On SiC those of a C adatom over a second-layer C, which may not be the measured centre, were 2.01 eV too high (62%). Against 46 measured levels of main-group defects in bulk crystals, placed in the middle of such stacks' channels, HSE06 gave a value for 43, and was 0.13 eV off on average (7% of the gap). That missed our marks, but beat predicting no change between like cases. Against 24 measured levels of transition metals placed likewise, HSE06 was 0.18 eV off on average (13% of the gap). That passed our check. Against 9 measured levels in insulators, which are less surely assigned, HSE06 gave a value for 7, and was 0.54 eV off on average (8% of the insulator's calculated gap), mostly too low. That missed our marks, but beat predicting no change between like cases. Against 36 measured valence offsets at insulators, HSE06 was 0.73 eV off on average (36% of their size), mostly too low. That missed our marks, but beat predicting no change between like cases. HSE06's isotropic hyperfine couplings were a median of 22% from 9 measured ones. That missed our marks, but beat predicting no change between like cases."], "members": [{"member": "in charge 0, 0.2 Å into the monolayer WSe₂ from interface 1, monolayer WSe₂ under amorphous HfO₂; in charge −1, 0.2 Å into the monolayer WSe₂ from interface 1, monolayer WSe₂ under amorphous HfO₂ (started beside Se7)", "note": "In HSE06 these two charges are never the lowest together. In HSE06's charge −2 the added atom has displaced one of the stack's own, which leaves O185 as the interstitial. ", "HSE06": 1.15, "HISS": 1.26, "TASK": 1.31, "r²SCAN": 0.83}, {"member": "in charge 0, 0.2 Å into the monolayer WSe₂ from interface 1, monolayer WSe₂ under amorphous HfO₂; in charge −1, 0.2 Å into the monolayer WSe₂ from interface 1, monolayer WSe₂ under amorphous HfO₂ (started beside O132)", "note": "In HSE06 these two charges are never the lowest together. In HSE06's charge −2 the added atom has displaced one of the stack's own, which leaves O185 as the interstitial. In HSE06's charge −2 the atoms that have moved or rebonded reach nearly or right across the cell, so that form may need its own periodic images. ", "HSE06": 1.15, "HISS": 1.26, "TASK": 1.31, "r²SCAN": 0.83}, {"member": "in charge 0, 0.1 Å into the monolayer WSe₂ from interface 1, monolayer WSe₂ under amorphous HfO₂; in charge −1, 0.1 Å into the amorphous HfO₂ from interface 1, monolayer WSe₂ under amorphous HfO₂ (started beside O185)", "note": "In HSE06 these two charges are never the lowest together. In HSE06 these atoms have left their sites in the clean stack, by up to 1.7 Å: in charge 0 and −1, Hf64. The energies and levels of such a charge include that rearrangement. In HSE06's charge 0 the stack has rebonded well beyond the defect, and an atom over 5 Å away has moved by over 1 Å. Its energy and levels include that rearrangement. In HSE06's charge −2 the added atom has displaced one of the stack's own, which leaves O185 as the interstitial. In HSE06's charge 0, −1 and −2 the atoms that have moved or rebonded reach nearly or right across the cell, so that form may need its own periodic images. A cell of twice the area gave no check of it.", "TASK": 0.78}]}, {"quantity": "the formation energy of charge −1, in eV, with atoms exchanged with their elements and the Fermi level at the valence edge of monolayer WSe₂", "methods_and_checks": ["Plane-wave PAW DFT, with waves that fade out about a cutoff of 510 eV and end at 561, the one k-point (¼, ¼, ¼) and 0.01 eV of Gaussian smearing. The meta-GGA r²SCAN and the screened hybrid HSE06 each relaxed all the atoms, at a fixed lattice. In this stack r²SCAN has rVV10 and HSE06 has D3(BJ), and the others have no dispersion. In the model that corrects for periodic images, the sheet has its bulk crystal's permittivities over one layer's spacing, and a further 0.6 Å of vacuum, with smoothed edges, parts it from the insulator on each side. That width was fitted to the far atoms' potentials in 58 charged states of such stacks with glasses, and in five with h-BN. Each cell is a periodic stack of 200 to 350 atoms or so, and a charge's images are corrected for in a model of layered dielectrics. Each charge has the lowest form that a search found near that site with the charge kept at the defect. Where a level lies outside the stack's gap, one of its charges is only metastable, and may lie several eV over a form that gives its carrier to the bands. A layer's band edges are calculated apart, in the same functional on a k-mesh, and lined up by the potential at its inner atoms. They are the bulk material's, and lack a thin layer's confinement, though a monolayer's are those of the lone sheet. A crystal's have r²SCAN's shift from spin–orbit coupling, which nothing else has, and a glass's lie in the tails of its bands. Against 10 measured levels of dangling bonds at Si and SiC under SiO₂, HSE06 was 0.58 eV off on average (28% of the gap). That failed our check, as it did no better between like cases than predicting no change. On Si its +1/0 levels were on average 0.31 eV too low (28%), and its 0/−1 levels 0.13 eV too high (12%). On SiC those of a C adatom over a second-layer C, which may not be the measured centre, were 2.01 eV too high (62%). Against 46 measured levels of main-group defects in bulk crystals, placed in the middle of such stacks' channels, HSE06 gave a value for 43, and was 0.13 eV off on average (7% of the gap). That missed our marks, but beat predicting no change between like cases. Against 24 measured levels of transition metals placed likewise, HSE06 was 0.18 eV off on average (13% of the gap). That passed our check. Against 9 measured levels in insulators, which are less surely assigned, HSE06 gave a value for 7, and was 0.54 eV off on average (8% of the insulator's calculated gap), mostly too low. That missed our marks, but beat predicting no change between like cases. Against 36 measured valence offsets at insulators, HSE06 was 0.73 eV off on average (36% of their size), mostly too low. That missed our marks, but beat predicting no change between like cases. HSE06's isotropic hyperfine couplings were a median of 22% from 9 measured ones. That missed our marks, but beat predicting no change between like cases."], "members": [{"member": "0.2 Å into the monolayer WSe₂ from interface 1, monolayer WSe₂ under amorphous HfO₂ (started beside Se7)", "note": "In HSE06's charge −2 the added atom has displaced one of the stack's own, which leaves O185 as the interstitial. ", "HSE06": 0.29, "HISS": 0.53, "r²SCAN": -0.11}, {"member": "0.2 Å into the monolayer WSe₂ from interface 1, monolayer WSe₂ under amorphous HfO₂ (started beside O132)", "note": "In HSE06's charge −2 the added atom has displaced one of the stack's own, which leaves O185 as the interstitial. In HSE06's charge −2 the atoms that have moved or rebonded reach nearly or right across the cell, so that form may need its own periodic images. ", "HSE06": 0.29, "HISS": 0.53, "r²SCAN": -0.11}, {"member": "0.1 Å into the amorphous HfO₂ from interface 1, monolayer WSe₂ under amorphous HfO₂ (started beside O185)", "note": "In HSE06 these atoms have left their sites in the clean stack, by up to 1.7 Å: in charge 0 and −1, Hf64. The energies and levels of such a charge include that rearrangement. In HSE06's charge 0 the stack has rebonded well beyond the defect, and an atom over 5 Å away has moved by over 1 Å. Its energy and levels include that rearrangement. In HSE06's charge −2 the added atom has displaced one of the stack's own, which leaves O185 as the interstitial. In HSE06's charge 0, −1 and −2 the atoms that have moved or rebonded reach nearly or right across the cell, so that form may need its own periodic images. A cell of twice the area gave no check of it.", "HSE06": 0.24, "HISS": 0.57, "r²SCAN": -0.18}], "agreement": {"margin": 0.05, "all methods": {"on_each_member's_sign": {"agree": 0, "disagree": 3}, "on_each_pair's_order": {"agree": 0, "disagree": 0, "too_close_to_tell": 3}}, "HISS against HSE06": {"on_each_member's_sign": {"agree": 3, "disagree": 0}, "on_each_pair's_order": {"agree": 0, "disagree": 0, "too_close_to_tell": 3}, "mean_absolute_difference_as_percent_of_the_mean_size": 98.8, "mean_absolute_difference_in_changes_between_members_as_percent_of_their_mean_size": null}, "r²SCAN against HSE06": {"on_each_member's_sign": {"agree": 0, "disagree": 3}, "on_each_pair's_order": {"agree": 0, "disagree": 0, "too_close_to_tell": 3}, "mean_difference": -0.407, "mean_absolute_difference_as_percent_of_the_mean_size": 148.8, "mean_absolute_difference_in_changes_between_members_as_percent_of_their_mean_size": null}}}, {"quantity": "the level 0/−2, in eV over the valence edge of monolayer WSe₂", "methods_and_checks": ["Plane-wave PAW DFT, with waves that fade out about a cutoff of 510 eV and end at 561, the one k-point (¼, ¼, ¼) and 0.01 eV of Gaussian smearing. The meta-GGA r²SCAN and the screened hybrid HSE06 each relaxed all the atoms, at a fixed lattice. In this stack r²SCAN has rVV10 and HSE06 has D3(BJ), and the others have no dispersion. In the model that corrects for periodic images, the sheet has its bulk crystal's permittivities over one layer's spacing, and a further 0.6 Å of vacuum, with smoothed edges, parts it from the insulator on each side. That width was fitted to the far atoms' potentials in 58 charged states of such stacks with glasses, and in five with h-BN. Each cell is a periodic stack of 200 to 350 atoms or so, and a charge's images are corrected for in a model of layered dielectrics. Each charge has the lowest form that a search found near that site with the charge kept at the defect. Where a level lies outside the stack's gap, one of its charges is only metastable, and may lie several eV over a form that gives its carrier to the bands. A layer's band edges are calculated apart, in the same functional on a k-mesh, and lined up by the potential at its inner atoms. They are the bulk material's, and lack a thin layer's confinement, though a monolayer's are those of the lone sheet. A crystal's have r²SCAN's shift from spin–orbit coupling, which nothing else has, and a glass's lie in the tails of its bands. Against 10 measured levels of dangling bonds at Si and SiC under SiO₂, HSE06 was 0.58 eV off on average (28% of the gap). That failed our check, as it did no better between like cases than predicting no change. On Si its +1/0 levels were on average 0.31 eV too low (28%), and its 0/−1 levels 0.13 eV too high (12%). On SiC those of a C adatom over a second-layer C, which may not be the measured centre, were 2.01 eV too high (62%). Against 46 measured levels of main-group defects in bulk crystals, placed in the middle of such stacks' channels, HSE06 gave a value for 43, and was 0.13 eV off on average (7% of the gap). That missed our marks, but beat predicting no change between like cases. Against 24 measured levels of transition metals placed likewise, HSE06 was 0.18 eV off on average (13% of the gap). That passed our check. Against 9 measured levels in insulators, which are less surely assigned, HSE06 gave a value for 7, and was 0.54 eV off on average (8% of the insulator's calculated gap), mostly too low. That missed our marks, but beat predicting no change between like cases. Against 36 measured valence offsets at insulators, HSE06 was 0.73 eV off on average (36% of their size), mostly too low. That missed our marks, but beat predicting no change between like cases. HSE06's isotropic hyperfine couplings were a median of 22% from 9 measured ones. That missed our marks, but beat predicting no change between like cases."], "members": [{"member": "in charge 0, 0.2 Å into the monolayer WSe₂ from interface 1, monolayer WSe₂ under amorphous HfO₂; in charge −2, 4.0 Å into the amorphous HfO₂ from interface 1, monolayer WSe₂ under amorphous HfO₂ (started beside O132)", "note": "In HSE06's charge −2 the added atom has displaced one of the stack's own, which leaves O185 as the interstitial. In HSE06's charge −2 the atoms that have moved or rebonded reach nearly or right across the cell, so that form may need its own periodic images. ", "HSE06": -0.07, "HISS": -0.03, "TASK": -0.28, "r²SCAN": -0.43}, {"member": "in charge 0, 0.1 Å into the monolayer WSe₂ from interface 1, monolayer WSe₂ under amorphous HfO₂; in charge −2, 4.0 Å into the amorphous HfO₂ from interface 1, monolayer WSe₂ under amorphous HfO₂ (started beside O185)", "note": "In HSE06 these atoms have left their sites in the clean stack, by up to 1.7 Å: in charge 0 and −1, Hf64. The energies and levels of such a charge include that rearrangement. In HSE06's charge 0 the stack has rebonded well beyond the defect, and an atom over 5 Å away has moved by over 1 Å. Its energy and levels include that rearrangement. In HSE06's charge −2 the added atom has displaced one of the stack's own, which leaves O185 as the interstitial. In HSE06's charge 0, −1 and −2 the atoms that have moved or rebonded reach nearly or right across the cell, so that form may need its own periodic images. A cell of twice the area gave no check of it.", "TASK": -0.18}, {"member": "in charge 0, 0.2 Å into the monolayer WSe₂ from interface 1, monolayer WSe₂ under amorphous HfO₂; in charge −2, 4.1 Å into the amorphous HfO₂ from interface 1, monolayer WSe₂ under amorphous HfO₂ (started beside Se7)", "note": "In HSE06's charge −2 the added atom has displaced one of the stack's own, which leaves O185 as the interstitial. ", "HSE06": -0.03, "HISS": 0.0, "TASK": -0.25, "r²SCAN": -0.41}, {"member": "in charge 0, 6.8 Å into the amorphous HfO₂ from interface 2, monolayer WSe₂ over amorphous HfO₂; in charge −2, 3.3 Å into the amorphous HfO₂ from interface 1, monolayer WSe₂ under amorphous HfO₂ (started beside O136)", "note": "In HSE06's charge 0 the added atom has displaced one of the stack's own, which leaves O120 as the interstitial. ", "HSE06": -0.8, "HISS": -0.81, "TASK": -1.08, "r²SCAN": -1.16}, {"member": "in charge 0, 6.8 Å into the amorphous HfO₂ from interface 2, monolayer WSe₂ over amorphous HfO₂; in charge −2, 5.3 Å into the amorphous HfO₂ from interface 2, monolayer WSe₂ over amorphous HfO₂ (started beside O142)", "note": "Its own record counts from the other face of monolayer WSe₂, whose edge differs by -0.02 eV in HSE06.", "HISS": -0.25, "TASK": -0.66, "r²SCAN": -0.6}]}, {"quantity": "the level −1/−2, in eV over the valence edge of monolayer WSe₂", "methods_and_checks": ["Plane-wave PAW DFT, with waves that fade out about a cutoff of 510 eV and end at 561, the one k-point (¼, ¼, ¼) and 0.01 eV of Gaussian smearing. The meta-GGA r²SCAN and the screened hybrid HSE06 each relaxed all the atoms, at a fixed lattice. In this stack r²SCAN has rVV10 and HSE06 has D3(BJ), and the others have no dispersion. In the model that corrects for periodic images, the sheet has its bulk crystal's permittivities over one layer's spacing, and a further 0.6 Å of vacuum, with smoothed edges, parts it from the insulator on each side. That width was fitted to the far atoms' potentials in 58 charged states of such stacks with glasses, and in five with h-BN. Each cell is a periodic stack of 200 to 350 atoms or so, and a charge's images are corrected for in a model of layered dielectrics. Each charge has the lowest form that a search found near that site with the charge kept at the defect. Where a level lies outside the stack's gap, one of its charges is only metastable, and may lie several eV over a form that gives its carrier to the bands. A layer's band edges are calculated apart, in the same functional on a k-mesh, and lined up by the potential at its inner atoms. They are the bulk material's, and lack a thin layer's confinement, though a monolayer's are those of the lone sheet. A crystal's have r²SCAN's shift from spin–orbit coupling, which nothing else has, and a glass's lie in the tails of its bands. Against 10 measured levels of dangling bonds at Si and SiC under SiO₂, HSE06 was 0.58 eV off on average (28% of the gap). That failed our check, as it did no better between like cases than predicting no change. On Si its +1/0 levels were on average 0.31 eV too low (28%), and its 0/−1 levels 0.13 eV too high (12%). On SiC those of a C adatom over a second-layer C, which may not be the measured centre, were 2.01 eV too high (62%). Against 46 measured levels of main-group defects in bulk crystals, placed in the middle of such stacks' channels, HSE06 gave a value for 43, and was 0.13 eV off on average (7% of the gap). That missed our marks, but beat predicting no change between like cases. Against 24 measured levels of transition metals placed likewise, HSE06 was 0.18 eV off on average (13% of the gap). That passed our check. Against 9 measured levels in insulators, which are less surely assigned, HSE06 gave a value for 7, and was 0.54 eV off on average (8% of the insulator's calculated gap), mostly too low. That missed our marks, but beat predicting no change between like cases. Against 36 measured valence offsets at insulators, HSE06 was 0.73 eV off on average (36% of their size), mostly too low. That missed our marks, but beat predicting no change between like cases. HSE06's isotropic hyperfine couplings were a median of 22% from 9 measured ones. That missed our marks, but beat predicting no change between like cases."], "members": [{"member": "in charge −1, 0.2 Å into the monolayer WSe₂ from interface 1, monolayer WSe₂ under amorphous HfO₂; in charge −2, 4.0 Å into the amorphous HfO₂ from interface 1, monolayer WSe₂ under amorphous HfO₂ (started beside O132)", "note": "In HSE06 these two charges are never the lowest together. In HSE06's charge −2 the added atom has displaced one of the stack's own, which leaves O185 as the interstitial. In HSE06's charge −2 the atoms that have moved or rebonded reach nearly or right across the cell, so that form may need its own periodic images. ", "HSE06": -1.29, "HISS": -1.33, "TASK": -1.88, "r²SCAN": -1.69}, {"member": "in charge −1, 0.2 Å into the monolayer WSe₂ from interface 1, monolayer WSe₂ under amorphous HfO₂; in charge −2, 4.1 Å into the amorphous HfO₂ from interface 1, monolayer WSe₂ under amorphous HfO₂ (started beside Se7)", "note": "In HSE06 these two charges are never the lowest together. In HSE06's charge −2 the added atom has displaced one of the stack's own, which leaves O185 as the interstitial. ", "HSE06": -1.22, "HISS": -1.26, "TASK": -1.82, "r²SCAN": -1.64}, {"member": "in charge −1, 0.1 Å into the amorphous HfO₂ from interface 1, monolayer WSe₂ under amorphous HfO₂; in charge −2, 4.0 Å into the amorphous HfO₂ from interface 1, monolayer WSe₂ under amorphous HfO₂ (started beside O185)", "note": "In HSE06 these two charges are never the lowest together. In HSE06 these atoms have left their sites in the clean stack, by up to 1.7 Å: in charge 0 and −1, Hf64. The energies and levels of such a charge include that rearrangement. In HSE06's charge 0 the stack has rebonded well beyond the defect, and an atom over 5 Å away has moved by over 1 Å. Its energy and levels include that rearrangement. In HSE06's charge −2 the added atom has displaced one of the stack's own, which leaves O185 as the interstitial. In HSE06's charge 0, −1 and −2 the atoms that have moved or rebonded reach nearly or right across the cell, so that form may need its own periodic images. A cell of twice the area gave no check of it.", "HSE06": -1.25, "HISS": -1.39, "TASK": -1.14, "r²SCAN": -1.73}], "agreement": {"margin": 0.05, "HISS against HSE06": {"on_each_member's_sign": {"agree": 3, "disagree": 0}, "on_each_pair's_order": {"agree": 1, "disagree": 0, "too_close_to_tell": 2}, "mean_difference": -0.0733, "mean_absolute_difference_as_percent_of_the_mean_size": 5.9, "mean_absolute_difference_in_changes_between_members_as_percent_of_their_mean_size": null}, "TASK against HSE06": {"on_each_member's_sign": {"agree": 3, "disagree": 0}, "on_each_pair's_order": {"agree": 1, "disagree": 0, "too_close_to_tell": 2}, "mean_difference": -0.36, "mean_absolute_difference_as_percent_of_the_mean_size": 34.6, "mean_absolute_difference_in_changes_between_members_as_percent_of_their_mean_size": null}, "r²SCAN against HSE06": {"on_each_member's_sign": {"agree": 3, "disagree": 0}, "on_each_pair's_order": {"agree": 0, "disagree": 0, "too_close_to_tell": 3}, "mean_difference": -0.433, "mean_absolute_difference_as_percent_of_the_mean_size": 34.6, "mean_absolute_difference_in_changes_between_members_as_percent_of_their_mean_size": null}}}, {"quantity": "the formation energy of charge −2, in eV, with atoms exchanged with their elements and the Fermi level at the valence edge of monolayer WSe₂", "methods_and_checks": ["Plane-wave PAW DFT, with waves that fade out about a cutoff of 510 eV and end at 561, the one k-point (¼, ¼, ¼) and 0.01 eV of Gaussian smearing. The meta-GGA r²SCAN and the screened hybrid HSE06 each relaxed all the atoms, at a fixed lattice. In this stack r²SCAN has rVV10 and HSE06 has D3(BJ), and the others have no dispersion. In the model that corrects for periodic images, the sheet has its bulk crystal's permittivities over one layer's spacing, and a further 0.6 Å of vacuum, with smoothed edges, parts it from the insulator on each side. That width was fitted to the far atoms' potentials in 58 charged states of such stacks with glasses, and in five with h-BN. Each cell is a periodic stack of 200 to 350 atoms or so, and a charge's images are corrected for in a model of layered dielectrics. Each charge has the lowest form that a search found near that site with the charge kept at the defect. Where a level lies outside the stack's gap, one of its charges is only metastable, and may lie several eV over a form that gives its carrier to the bands. A layer's band edges are calculated apart, in the same functional on a k-mesh, and lined up by the potential at its inner atoms. They are the bulk material's, and lack a thin layer's confinement, though a monolayer's are those of the lone sheet. A crystal's have r²SCAN's shift from spin–orbit coupling, which nothing else has, and a glass's lie in the tails of its bands. Against 10 measured levels of dangling bonds at Si and SiC under SiO₂, HSE06 was 0.58 eV off on average (28% of the gap). That failed our check, as it did no better between like cases than predicting no change. On Si its +1/0 levels were on average 0.31 eV too low (28%), and its 0/−1 levels 0.13 eV too high (12%). On SiC those of a C adatom over a second-layer C, which may not be the measured centre, were 2.01 eV too high (62%). Against 46 measured levels of main-group defects in bulk crystals, placed in the middle of such stacks' channels, HSE06 gave a value for 43, and was 0.13 eV off on average (7% of the gap). That missed our marks, but beat predicting no change between like cases. Against 24 measured levels of transition metals placed likewise, HSE06 was 0.18 eV off on average (13% of the gap). That passed our check. Against 9 measured levels in insulators, which are less surely assigned, HSE06 gave a value for 7, and was 0.54 eV off on average (8% of the insulator's calculated gap), mostly too low. That missed our marks, but beat predicting no change between like cases. Against 36 measured valence offsets at insulators, HSE06 was 0.73 eV off on average (36% of their size), mostly too low. That missed our marks, but beat predicting no change between like cases. HSE06's isotropic hyperfine couplings were a median of 22% from 9 measured ones. That missed our marks, but beat predicting no change between like cases."], "members": [{"member": "3.3 Å into the amorphous HfO₂ from interface 1, monolayer WSe₂ under amorphous HfO₂ (started beside O136)", "note": "In HSE06's charge 0 the added atom has displaced one of the stack's own, which leaves O120 as the interstitial. ", "HSE06": -0.89, "HISS": -0.7, "r²SCAN": -1.72}, {"member": "4.0 Å into the amorphous HfO₂ from interface 1, monolayer WSe₂ under amorphous HfO₂ (started beside O185)", "note": "In HSE06 these atoms have left their sites in the clean stack, by up to 1.7 Å: in charge 0 and −1, Hf64. The energies and levels of such a charge include that rearrangement. In HSE06's charge 0 the stack has rebonded well beyond the defect, and an atom over 5 Å away has moved by over 1 Å. Its energy and levels include that rearrangement. In HSE06's charge −2 the added atom has displaced one of the stack's own, which leaves O185 as the interstitial. In HSE06's charge 0, −1 and −2 the atoms that have moved or rebonded reach nearly or right across the cell, so that form may need its own periodic images. A cell of twice the area gave no check of it.", "HSE06": -1.01, "HISS": -0.82, "r²SCAN": -1.9}, {"member": "4.0 Å into the amorphous HfO₂ from interface 1, monolayer WSe₂ under amorphous HfO₂ (started beside O132)", "note": "In HSE06's charge −2 the added atom has displaced one of the stack's own, which leaves O185 as the interstitial. In HSE06's charge −2 the atoms that have moved or rebonded reach nearly or right across the cell, so that form may need its own periodic images. ", "HSE06": -1.0, "HISS": -0.81, "r²SCAN": -1.8}, {"member": "4.1 Å into the amorphous HfO₂ from interface 1, monolayer WSe₂ under amorphous HfO₂ (started beside Se7)", "note": "In HSE06's charge −2 the added atom has displaced one of the stack's own, which leaves O185 as the interstitial. ", "HSE06": -0.93, "r²SCAN": -1.75}, {"member": "5.3 Å into the amorphous HfO₂ from interface 2, monolayer WSe₂ over amorphous HfO₂ (started beside O142)", "note": "Its own record counts from the other face of monolayer WSe₂, whose edge differs by -0.02 eV in HSE06.", "HSE06": 0.17, "HISS": 0.43, "r²SCAN": -0.6}]}]}